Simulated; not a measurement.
{"formula": "CeRu4As12", "space_group": "Im-3", "property": "pair of antisites", "of": {"defect": "two of As, Ce and Ru on each other's sites", "charge": 0}, "method": {"name": "r²SCAN supercell, relaxed in a fixed cell", "program": "dft", "known_error": "It wasn't checked against measurement; in our tests larger cells changed it by up to 0.52 eV, and may change it by more where the two atoms aren't neighbours or leave their sites."}, "notes": ["The remaining notes are on the crystal's structure and ground state.", "r²SCAN leaves the 4f electron of trivalent Ce at the Fermi level, which can make an insulator a metal. A partly filled 4f shell has several states in r²SCAN, and a calculation can end in one that is up to 0.1 eV per atom above the lowest.", "r²SCAN can give a metal moments that are too large, or that the real one lacks, and can choose the wrong order."], "caution": "Some of these results are doubtful; see the notes after them.", "values": {"energy_to_exchange_two_nearby_atoms_eV": null}, "structure": {"cell": {"a": 8.529}, "sites": [["Ce", "2a", 0, 0, 0], ["Ru", "8c", 0.25, 0.25, 0.25], ["As", "24g", 0, 0.1493, 0.3489]], "relaxed_in": "r²SCAN", "starting_structure": "a calculated one from the Materials Project"}, "ground_state": {"method": "r²SCAN", "program": "dft", "energy_above_hull_meV_per_atom": 0, "magnetic_order": "antiferromagnetic"}, "notes_on_the_results": {"notes": ["Those differ slightly, which adds to the error of any difference between the runs, and can by itself fail a check.", "Its energy isn't settled. The relaxation of its likeliest form didn't finish, and that may lie lower than the rest. In a supercell of 68 atoms that repeats every 12.1 Å, the calculation gave 4.14 eV for the exchange of As–Ce (3.24 Å). A lone swap's energy in this crystal may be very different, so nothing here counts as a value. A learned potential (PET-OMat) gave DFT its first guess.", "The remaining notes are on the crystal's structure and ground state.", "The ground state's bands, in r²SCAN, touch or overlap only slightly, and that functional can close a real gap."]}, "run_times": {"this_property": ["The learned potential PET-OMat, relaxations of a supercell with an antisite pair, 2 runs (68 atoms): 41 s (3 defect positions) and 74 s (1 defect position) on 16 vCPUs (AMD EPYC).", "r²SCAN relaxation in a fixed cell, with its SCF unconverged, 4 runs (68 atoms, 16 k-points, spin-polarised): from 11 min to 69 min (5 steps) on 16 vCPUs, summing to 2.3 h.", "r²SCAN relaxation in a fixed cell, unfinished (68 atoms, 16 k-points, spin-polarised): 5.0 h on 32 vCPUs (AMD EPYC).", "r²SCAN relaxation in a fixed cell, 5 runs (68 atoms, 16 k-points, spin-polarised): from 4.0 min (5 steps) to 24 min (10 steps) on 16 vCPUs, summing to 63 min.", "r²SCAN single point, 11 runs (spin-polarised): from 11 s (34 atoms, 32 k-points) to 39 min (68 atoms, 5×5×5 k-mesh) on 16 vCPUs, summing to 1.8 h.", "r²SCAN relaxation in a fixed cell, 3 runs (68 atoms, 16 k-points, spin-polarised): from 47 min (3 steps) to 2.7 h (9 steps) on 32 vCPUs, summing to 4.9 h.", "r²SCAN single point, with its SCF unconverged, 7 runs (68 atoms, 16 k-points, spin-polarised): 16 to 25 min each on 16 vCPUs, summing to 2.3 h.", "r²SCAN single point, 7 runs (68 atoms, 16 k-points, spin-polarised): 16 to 37 min each on 32 vCPUs (AMD EPYC), summing to 3.3 h.", "Together these used 546 vCPU-hours.", "Its runs, timed or not, include those on the perfect crystal."]}}